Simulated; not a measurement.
{"formula": "Y2Ru5SiB2", "space_group": "P4/mbm", "property": "relaxed structure and formation energy", "method": {"name": "r²SCAN", "program": "dft", "known_error": "On alloys and other crystals with few anions or none in our tests, it missed measured formation enthalpies by 0.05 eV per atom and volumes by 1.5% on average. Its competing phases and elements may have used any of our builds. Put on one zero, their energies agreed within 0.13 meV per atom in nine of ten, but about one magnetic run in fifty ended in another state."}, "notes": ["A learned potential took the relaxation's first steps, and DFT finished it. No distortion of lower symmetry was looked for, except any that an order of spins or orbitals brings, so the crystal may be unstable against one.", "The hull is built from a list of measured and predicted phases of these elements, in the same method. Most of those were relaxed by a learned potential and then loosely by DFT, which in a few left the potential's cell as it was.", "In our tests the cohesive energies of 22 transition metals missed by 0.4 eV per atom on average, and a compound carries its elements' errors in proportion.", "The states at the Fermi level are averaged over about 0.1 eV.", "A label such as Ru1 counts that element's sites, in the structure's order.", "Our list of phases has no other structure of this formula, so none was compared."], "structure": {"cell": {"a": 9.456, "c": 3.058}, "sites": [["Y", "4g", 0.1758, 0.6758, 0], ["Ru", "2c", 0, 0.5, 0.5], ["Ru", "8j", 0.0677, 0.2121, 0.5], ["Si", "2a", 0, 0, 0], ["B", "4g", 0.377, 0.877, 0]], "relaxed_in": "r²SCAN", "before_relaxation": {"source": "a calculated one from the Alexandria database", "space_group": "P4/mbm", "cell": {"a": 9.523, "c": 3.085}, "sites": [["Y", "4g", 0.1762, 0.6762, 0], ["Ru", "2c", 0, 0.5, 0.5], ["Ru", "8j", 0.0672, 0.2124, 0.5], ["Si", "2a", 0, 0, 0], ["B", "4g", 0.3766, 0.8766, 0]]}}, "values": {"formation_energy_eV_per_atom": -0.558, "energy_above_hull_meV_per_atom": 40, "cohesive_energy_eV_per_atom": 6.24, "band_gap_eV": 0.0, "states_at_fermi_level_per_eV_per_atom": 0.71, "unenhanced_sommerfeld_coefficient_mJ_per_K2_per_mol_of_atoms": 1.68, "density_g_per_cm3": 8.9, "volume_Å3_per_atom": 13.67, "magnetic_order": "none", "dimensions_of_bonding": 3, "is_polar": false, "nearest_neighbours_Å": {"Ru–B": 2.25, "Ru–Si": 2.6, "Y–B": 2.69}, "neighbours": {"Y": "3 B (1 at 2.69 and 2 at 2.87 Å), 10 Ru (2 at 2.80, 4 at 2.89 and 4 at 2.96 Å) and 2 Y at 3.06 Å", "Ru1": "4 B at 2.25 Å, 6 Ru (4 at 2.80 and 2 at 3.06 Å) and 4 Y at 2.80 Å", "Ru2": "2 B at 2.25 Å (86° apart), 2 Si at 2.60 Å, 6 Ru at 2.80 to 3.06 Å and 4 Y (2 at 2.89 and 2 at 2.96 Å)", "Si": "8 Ru at 2.60 Å [cube]", "B": "6 Ru at 2.25 Å and 3 Y (1 at 2.69 and 2 at 2.87 Å)"}, "shortest_distances_of_other_pairs_Å": {"Si–Si": 3.06, "Y–Si": 3.49}, "lowest_mixture_of_other_formulas": [{"formula": "YRu2B2", "space_group": "Fddd", "share_of_atoms": 0.5, "formation_energy_eV_per_atom": -0.617, "structure_is_by_analogy": true}, {"formula": "YRu2Si2", "space_group": "I4/mmm", "share_of_atoms": 0.25, "formation_energy_eV_per_atom": -0.97, "structure_is_from": "the Materials Project"}, {"formula": "YRu2", "space_group": "P6_3/mmc", "share_of_atoms": 0.15, "formation_energy_eV_per_atom": -0.314, "structure_is_from": "the Materials Project"}, {"formula": "Ru", "share_of_atoms": 0.1}], "energy_above_that_mixture_meV_per_atom": 40}, "notes_on_the_results": {"notes": ["The formation energy is relative to hcp Y (ferromagnetic in r²SCAN, unlike the real metal; the moments lower that metal by about 40 meV per Y atom), hcp Ru, diamond Si and α-rhombohedral B.", "No lower state came from starting with parallel or opposed spins."]}, "run_times": {"relaxation_and_ground_state": ["The learned potential PET-MAD, first guess at the structure, which DFT may not use (20 atoms): 11 s on 4 vCPUs (AMD EPYC).", "r²SCAN single point, 7 runs (20 atoms): from 13 s (112 k-points, light settings) to 38 s (112 k-points, spin-polarised, light settings) on 4 vCPUs, summing to 2.9 min.", "r²SCAN single point, 6 runs: from 10 s (20 atoms, 324 k-points) to 23 s (40 atoms, 72 k-points, spin-polarised, light settings) on 16 vCPUs, summing to 85 s.", "r²SCAN relaxation (20 atoms, 144 k-points, 6 steps): 14 s on 16 vCPUs (AMD EPYC).", "r²SCAN single point with band energies (20 atoms, 162 k-points, bands at 114 k-points): 24 s on 16 vCPUs (Intel Xeon).", "Together these used 45 vCPU-minutes."]}}